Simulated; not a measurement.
{"formula": "CaSc2O4", "space_group": "Cmcm", "property": "point defect", "of": {"defect": "Gd on Ca's site"}, "method": {"name": "HSE06 supercell at one k-point, with the atoms held where r²SCAN left them after a search in PBEsol, and corrected for its size, with the 4f electrons of Gd held in the core, as many as Gd³⁺ has", "program": "VASP 6.6.1, with our DFT code for the band gap and the permittivities, and pydefect 0.10.1 for the correction", "known_error": "This sort of defect wasn't checked systematically, but donors' levels deeper than 0.1 eV were 0.3 eV from measured ones on average, and anion vacancies' 0.5 eV; any level at which the 4f shell of Gd gains or loses an electron is missing, and so is any charge that needs one."}, "notes": ["Charges from +1 to −1 were calculated, in a supercell of 98 atoms whose images lie 10.3 Å apart. There, at one mean-value k-point, away from Γ, VASP relaxed ten defect structures with PBEsol, and then, with r²SCAN, the best at each charge that the defect held. A relaxation stops, often at its first step in the second functional, once it is predicted to gain under 4 meV more in the first or 8 meV in the second, and that gain is counted. One that runs out of steps may have up to 50 meV left. The size correction (after Kumagai and Oba) uses a static permittivity of 18 to 23 by axis.", "Only the nearest neighbours are listed, so longer bonds may be left out.", "The remaining notes are on the crystal's structure and ground state.", "The gap in r²SCAN is typically 20 to 30% too narrow, by our tests."], "caution": "Some of these results are doubtful; see the notes after them.", "values": {"host_band_gap_eV": 4.49, "stable_charges": [1, 0], "further_charges_may_be_stable": true, "transition_levels": [{"charges": "+1/0", "above_valence_band_eV": 4.46, "below_conduction_band_eV": 0.03, "kind": "shallow donor"}]}, "structure": {"cell": {"a": 3.111, "b": 10.277, "c": 10.363}, "sites": [["Ca", "4c", 0, 0.1121, 0.25], ["Sc", "8f", 0, 0.3663, 0.0724], ["O", "4a", 0, 0, 0], ["O", "4c", 0, 0.4505, 0.25], ["O", "8f", 0, 0.2657, 0.61]], "relaxed_in": "r²SCAN", "starting_structure": "a calculated one from the Alexandria database"}, "ground_state": {"method": "r²SCAN", "program": "our DFT code", "energy_above_hull_meV_per_atom": 16, "magnetic_order": "none"}, "notes_on_the_results": {"notes": ["VASP then ran HSE06 on two of the defect's structures and on the perfect cell, with the atoms held. Those are the states that were stable in r²SCAN or might become so, and the hybrid hasn't tested any other charge. The valence-band top is the perfect cell's highest level, moved by r²SCAN's step from its k-point to the true top, and the gap of 4.5 eV is HSE06's by our DFT code.", "As the Fermi level rises through the gap, the defect's charge goes from +1 to 0. (+1/0) is shallow: no deeper state of its electron was found, and a hydrogen-like model with a calculated band mass of 0.88 free-electron masses binds it by roughly 0.029 eV. No negative state was found to be stable in the gap (but no starting structure put a second electron into the first one's distortion).", "Counting from the valence-band top, the study from r²SCAN's energies, in the same gap, has (+1/0) at 4.33 eV. That study's energy at a charge of 0 isn't plain r²SCAN's, whose self-interaction tends to spread a carrier. The trapped electron's energy is taken from its orbital, as calculated in the same structure without that carrier. Not all of that study's levels are settled.", "At a charge of +1, it has 6 O at 2.25 to 2.40 Å, where Ca had 6 O at 2.28 to 2.47 Å.", "At a charge of 0, HSE06 leaves a force of 0.7 eV/Å, net of any in the perfect cell, on an atom of a localised state that misses being stable by 0.17 eV, so that state might gain up to some tenths of an eV by relaxing.", "The 4f electrons of Gd are held in the core, so any band edge, level or trapping that they would bring is left out. At a charge of −1 the extra electrons spread widely from each of the search's usual starting structures that settled in PBEsol, whose conduction band lies too low. So four distorted starting structures were relaxed again at a k-point where that band lies 0.37 eV higher. None gave a settled structure with those electrons localised in the gap. A DX centre isn't ruled out.", "A shallow level's depth isn't the hybrid's own, since the model takes its mass and permittivity from the study in r²SCAN. HSE06 often makes so wide a gap too narrow, by a few tenths of an eV or, in the widest, by over 2 eV, so levels may lie further from one edge or both than is given, and one just inside the true gap may be missed.", "The remaining notes are on the crystal's structure and ground state.", "The crystal lies 16 meV per atom above another structure of this formula, a measured one (COD 1528585) in space group Pnma."]}, "run_times": {"this_property": ["Our DFT code, r²SCAN single point (14 atoms, 80 k-points): 13 s on 4 vCPUs (AMD EPYC).", "Our DFT code, HSE06 single point (14 atoms, 48 k-points): 42 s on 16 vCPUs (AMD EPYC).", "Our DFT code, r²SCAN single point with band energies (14 atoms, 108 k-points, bands at 4 k-points): 12 s on 4 vCPUs (AMD EPYC).", "Our DFT code, r²SCAN DFPT Γ-point phonons, permittivity and Born charges with their ground state (14 atoms, 80 k-points, further k-points of its own for the field's response): 26 s on 16 vCPUs (AMD EPYC).", "pydefect, finite-size charge corrections, 15 runs: 2 to 3 s each on 4 vCPUs (AMD EPYC), summing to 36 s.", "Its runs, timed or not, include those on the perfect crystal, and the semilocal search for the defect's structures."]}}